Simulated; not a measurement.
{"formula": "Ba3CaS4", "space_group": "P4/mmm", "property": "electric field gradients and quadrupole couplings", "method": {"name": "r²SCAN+rVV10", "program": "dft", "known_error": "In our tests on 74 crystals, 83 quadrupole couplings of various elements lay typically 10% from the measured ones, and within 25% four times in five, though small ones can be far off."}, "notes": ["The gradients are for atoms at rest. Vzz is the tensor's principal value of largest size. A coupling is the size of eQVzz/h, for the isotope's tabulated quadrupole moment Q (Stone, IAEA, INDC(NDS)-0833, 2021). A site's number counts its element's sites in the structure's order.", "The remaining notes are on the crystal's structure and ground state.", "The gap in r²SCAN+rVV10 is typically 20 to 30% too narrow, by our tests."], "values": {"sites": {"Ba1": {"Vzz_1e21_V_per_m2": 6.47, "asymmetry": 0.0, "isotope": "137Ba", "quadrupole_coupling_size_MHz": 36.9, "highest_NQR_line_MHz": 18.5}, "Ba2": {"Vzz_1e21_V_per_m2": -1.05, "asymmetry": 0.0, "isotope": "137Ba", "quadrupole_coupling_size_MHz": 6.0, "highest_NQR_line_MHz": 3.0}, "Ca": {"Vzz_1e21_V_per_m2": -2.13, "asymmetry": 0.0, "isotope": "43Ca", "quadrupole_coupling_size_MHz": 2.11, "highest_NQR_line_MHz": 0.451}, "S1": {"Vzz_1e21_V_per_m2": 0.2, "asymmetry": 0.0, "Vzz_axis": "along c (towards a neighbouring Ba)", "isotope": "33S", "quadrupole_coupling_size_MHz": 0.34, "highest_NQR_line_MHz": 0.17}, "S2": {"Vzz_1e21_V_per_m2": -5.68, "asymmetry": 0.0, "Vzz_axis": "along c (towards a neighbouring Ba)", "isotope": "33S", "quadrupole_coupling_size_MHz": 9.54, "highest_NQR_line_MHz": 4.77}, "S3": {"Vzz_1e21_V_per_m2": 2.54, "asymmetry": 0.0, "Vzz_axis": "along c (towards a neighbouring Ca)", "isotope": "33S", "quadrupole_coupling_size_MHz": 4.26, "highest_NQR_line_MHz": 2.13}}}, "structure": {"cell": {"a": 4.431, "c": 12.433}, "sites": [["Ba", "1a", 0, 0, 0], ["Ba", "2h", 0.5, 0.5, 0.2573], ["Ca", "1b", 0, 0, 0.5], ["S", "1c", 0.5, 0.5, 0], ["S", "1d", 0.5, 0.5, 0.5], ["S", "2g", 0, 0, 0.2651]], "relaxed_in": "r²SCAN+rVV10", "starting_structure": "a calculated one from the Open Quantum Materials Database"}, "ground_state": {"method": "r²SCAN+rVV10", "program": "dft", "energy_above_hull_meV_per_atom": 70, "magnetic_order": "none"}, "notes_on_the_results": {"notes": ["By Löwdin's projections, S1's p orbital along the axis of Vzz holds 1.62 electrons, and the two across it 1.61 each on average; S2's p orbital along the axis of Vzz holds 1.66 electrons, and the two across it 1.64 each on average; S3's p orbital along the axis of Vzz holds 1.61 electrons, and the two across it 1.62 each on average. These counts move charge from anions to cations, so they compare only between sites with like neighbours, and to about 0.03 electron. In our tests an imbalance of under 0.2 electron followed the gradient poorly.", "The remaining notes are on the crystal's structure and ground state.", "The crystal's relaxation began in space group Pmm2 with 8 atoms in the primitive cell, and ended within 0.03 Å of the higher symmetry of space group P4/mmm."]}, "run_times": {"this_property": ["r²SCAN+rVV10 single point with electric field gradients (8 atoms, 144 k-points): 15 s on 4 vCPUs (AMD EPYC).", "r²SCAN+rVV10 single point (8 atoms, 144 k-points): 27 s on 4 vCPUs (AMD EPYC).", "Together these used 2.8 vCPU-minutes."]}}